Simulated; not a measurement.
{"material": "amorphous Hf₀.₇Dy₀.₃O₁.₈₅ on 4H-SiC", "family": "amorphous insulators on GaN and silicon carbide", "design": {"channel": "4H-SiC", "host": "Hf", "guest": "Dy", "share": 0.3, "nitrogen": 0}, "what": "one periodic stack of amorphous Hf₀.₇Dy₀.₃O₁.₈₅ and 4H-SiC(0001), with two interfaces", "formula": "Dy10Hf23C120H24O73Si120", "method": "Quenched from the melt with the learned potential PET-MAD, and partly relaxed in r²SCAN (our DFT code) with the channel's inner planes held. The barriers use this stack's line-up, HSE06 edges for the channel, and dielectric-dependent PBE0 edges for the vibrating glass. The channel is two mirrored halves, whose backs are capped with hydrogen and face each other across a gap.", "check_against_measurements": {"summary": "Barriers for holes were compared with 18 photoemission values from three groups, mostly of simple oxides on GaN. A change of insulator within one group's values was 0.63 eV off, against 1.03 eV for predicting no change, but among the metal oxides alone it was hardly better than predicting no change. Barriers for electrons failed the same check (1.6 eV off, no better than no change), and oxynitrides, the interface's own dipole and the other properties are unchecked.", "properties": {"barrier for holes": {"bar": "missed, with an error in a change of 0.63 eV, where 0.5 was allowed and predicting no change gives 1.03", "least_change_taken_as_resolved": "0.65 eV"}}, "failed": {"barrier for electrons": "an error in a change of 1.63 eV, against a bar of 0.50 and 1.60 for predicting no change"}}, "known_limit": "Against 12 measured cases on GaN and SiC, ten of this method's conduction edges were within about 0.8 eV, as often high as low. MgO's was about 3 eV too low, and that of an oxide of Al and Ti 1.5 eV too high. So a change in the barrier for electrons between insulators was no better than predicting none. Where our DFT code holds a lanthanide's 4f shell in the core, it uses pslibrary's PAW files with an added f projector. That projector was set by agreement with VASP, so a repeat in VASP isn't wholly independent.", "caveats": ["The learned potential treated Dy as Y. DFT has Dy with its 4f shell in the core, so the edges leave out any 4f levels.", "By our own rule, a cell is partly crystallised if its cations' strongest Bragg peak is over half a perfect crystal's. Glassy ones have 0.15 to 0.4 of it, and some lie between.", "The hybrid's gaps of these glasses can miss those of real films by about 2 eV either way. Silica's is 9.9 eV against a measured 8.9 (Afanas'ev and Stesmans, 2000), and MgO's barriers on GaN are 2.3 eV for holes and 0.1 for electrons, against a measured 1.2 and 2.8 (Supardan and colleagues, 2019)."], "against_photoemission": "This very pair wasn't compared. In the check's HfO₂ on 4H-SiC, the insulator's conduction edge over the channel's valence edge is 0.23 eV above one group's measured value, and the barrier for holes is 0.57 eV above one group's measured value. This design may miss by another amount.", "quench_ps": 13.8, "partly_crystallised": false, "strongest_bragg_peak_of_the_cations": 0.263, "barriers_ev": {"electrons": 1.126, "holes": 1.837}, "r2scan_gap_at_one_k_point_ev": 1.669, "largest_force_left_ev_angstrom": 0.081, "structure_from_learned_potential": {"lattice_angstrom": [[9.228, 5.328, 0.0], [-9.228, 5.328, 0.0], [0.0, 0.0, 44.544]], "sites_fractional": [["Si", 0.9992, 0.5009, 0.6146], ["Si", 0.1672, 0.8347, 0.6161], ["Si", 0.0029, 0.0002, 0.6168], ["Si", 0.1655, 0.3319, 0.6164], ["Si", 0.3326, 0.6637, 0.6149], ["Si", 0.3351, 0.1675, 0.6171], ["Si", 0.5048, 0.4987, 0.6145], ["Si", 0.665, 0.8304, 0.6151], ["Si", 0.5003, 0.0014, 0.6166], ["Si", 0.667, 0.3339, 0.6155], ["Si", 0.8354, 0.6704, 0.6132], ["Si", 0.8342, 0.1634, 0.6164], ["C", 0.1679, 0.6673, 0.6014], ["C", 0.3346, 0.0005, 0.602], ["C", 0.1676, 0.1674, 0.6023], ["C", 0.3342, 0.4973, 0.6019], ["C", 0.4988, 0.8331, 0.6019], ["C", 0.501, 0.3321, 0.601], ["C", 0.6662, 0.6671, 0.6], ["C", 0.8338, 0.9975, 0.602], ["C", 0.6686, 0.1666, 0.6023], ["C", 0.8331, 0.5001, 0.6007], ["C", 0.0033, 0.8366, 0.601], ["C", 0.9993, 0.3318, 0.6019], ["Si", 0.167, 0.6672, 0.5588], ["Si", 0.3336, 0.0002, 0.5594], ["Si", 0.1669, 0.1668, 0.5594], ["Si", 0.3331, 0.499, 0.5589], ["Si", 0.4995, 0.8335, 0.559], ["Si", 0.4999, 0.3328, 0.5588], ["Si", 0.6664, 0.6669, 0.5582], ["Si", 0.8336, 0.9995, 0.5592], ["Si", 0.667, 0.1667, 0.5593], ["Si", 0.833, 0.4996, 0.5586], ["Si", 0.001, 0.8346, 0.5588], ["Si", 0.9996, 0.3326, 0.5591], ["C", 0.1667, 0.5, 0.5447], ["C", 0.3333, 0.8333, 0.5447], ["C", 0.1667, 1.0, 0.5447], ["C", 0.3333, 0.3333, 0.5447], ["C", 0.5, 0.6667, 0.5447], ["C", 0.5, 0.1667, 0.5447], ["C", 0.6667, 0.5, 0.5447], ["C", 0.8333, 0.8333, 0.5447], ["C", 0.6667, 1.0, 0.5447], ["C", 0.8333, 0.3333, 0.5447], ["C", 0.0, 0.6667, 0.5447], ["C", 0.0, 0.1667, 0.5447], ["Si", 0.1667, 0.5, 0.5022], ["Si", 0.3333, 0.8333, 0.5022], ["Si", 0.1667, 1.0, 0.5022], ["Si", 0.3333, 0.3333, 0.5022], ["Si", 0.5, 0.6667, 0.5022], ["Si", 0.5, 0.1667, 0.5022], ["Si", 0.6667, 0.5, 0.5022], ["Si", 0.8333, 0.8333, 0.5022], ["Si", 0.6667, 1.0, 0.5022], ["Si", 0.8333, 0.3333, 0.5022], ["Si", 0.0, 0.6667, 0.5022], ["Si", 0.0, 0.1667, 0.5022], ["C", 0.1667, 0.6667, 0.488], ["C", 0.3333, 0.0, 0.488], ["C", 0.1667, 0.1667, 0.488], ["C", 0.3333, 0.5, 0.488], ["C", 0.5, 0.8333, 0.488], ["C", 0.5, 0.3333, 0.488], ["C", 0.6667, 0.6667, 0.488], ["C", 0.8333, 0.0, 0.488], ["C", 0.6667, 0.1667, 0.488], ["C", 0.8333, 0.5, 0.488], ["C", 0.0, 0.8333, 0.488], ["C", 0.0, 0.3333, 0.488], ["Si", 0.1667, 0.6667, 0.4456], ["Si", 0.3333, 0.0, 0.4456], ["Si", 0.1667, 0.1667, 0.4456], ["Si", 0.3333, 0.5, 0.4456], ["Si", 0.5, 0.8333, 0.4456], ["Si", 0.5, 0.3333, 0.4456], ["Si", 0.6667, 0.6667, 0.4456], ["Si", 0.8333, 0.0, 0.4456], ["Si", 0.6667, 0.1667, 0.4456], ["Si", 0.8333, 0.5, 0.4456], ["Si", 0.0, 0.8333, 0.4456], ["Si", 0.0, 0.3333, 0.4456], ["C", 1.0, 0.5, 0.4316], ["C", 0.1667, 0.8333, 0.4316], ["C", 0.0, 0.0, 0.4316], ["C", 0.1667, 0.3333, 0.4316], ["C", 0.3333, 0.6667, 0.4316], ["C", 0.3333, 0.1667, 0.4316], ["C", 0.5, 0.5, 0.4316], ["C", 0.6667, 0.8333, 0.4316], ["C", 0.5, 1.0, 0.4316], ["C", 0.6667, 0.3333, 0.4316], ["C", 0.8333, 0.6667, 0.4316], ["C", 0.8333, 0.1667, 0.4316], ["Si", 1.0, 0.5, 0.3891], ["Si", 0.1667, 0.8333, 0.3891], ["Si", 0.0, 0.0, 0.3891], ["Si", 0.1667, 0.3333, 0.3891], ["Si", 0.3333, 0.6667, 0.3891], ["Si", 0.3333, 0.1667, 0.3891], ["Si", 0.5, 0.5, 0.3891], ["Si", 0.6667, 0.8333, 0.3891], ["Si", 0.5, 1.0, 0.3891], ["Si", 0.6667, 0.3333, 0.3891], ["Si", 0.8333, 0.6667, 0.3891], ["Si", 0.8333, 0.1667, 0.3891], ["C", 0.1667, 0.6667, 0.375], ["C", 0.3333, 0.0, 0.375], ["C", 0.1667, 0.1667, 0.375], ["C", 0.3333, 0.5, 0.375], ["C", 0.5, 0.8333, 0.375], ["C", 0.5, 0.3333, 0.375], ["C", 0.6667, 0.6667, 0.375], ["C", 0.8333, 0.0, 0.375], ["C", 0.6667, 0.1667, 0.375], ["C", 0.8333, 0.5, 0.375], ["C", 0.0, 0.8333, 0.375], ["C", 0.0, 0.3333, 0.375], ["H", 0.1667, 0.6667, 0.3509], ["H", 0.3333, 0.0, 0.3509], ["H", 0.1667, 0.1667, 0.3509], ["H", 0.3333, 0.5, 0.3509], ["H", 0.5, 0.8333, 0.3509], ["H", 0.5, 0.3333, 0.3509], ["H", 0.6667, 0.6667, 0.3509], ["H", 0.8333, 0.0, 0.3509], ["H", 0.6667, 0.1667, 0.3509], ["H", 0.8333, 0.5, 0.3509], ["H", 0.0, 0.8333, 0.3509], ["H", 0.0, 0.3333, 0.3509], ["Si", 0.004, 0.5048, 1.0], ["Si", 0.1669, 0.8394, 0.001], ["Si", 0.9981, 0.0017, 0.9994], ["Si", 0.1689, 0.3367, 0.0002], ["Si", 0.3322, 0.6711, 0.9987], ["Si", 0.3316, 0.1675, 0.9986], ["Si", 0.4995, 0.5085, 0.9974], ["Si", 0.6664, 0.8384, 0.999], ["Si", 0.4964, 0.0018, 0.9986], ["Si", 0.6667, 0.3354, 0.0075], ["Si", 0.8303, 0.6662, 0.0008], ["Si", 0.8415, 0.1765, 0.9986], ["C", 0.167, 0.6717, 0.014], ["C", 0.3339, 0.0051, 0.0145], ["C", 0.1664, 0.1678, 0.0134], ["C", 0.3342, 0.504, 0.0136], ["C", 0.4998, 0.8372, 0.0135], ["C", 0.4993, 0.338, 0.0122], ["C", 0.6653, 0.6697, 0.0133], ["C", 0.8338, 0.0057, 0.0131], ["C", 0.6689, 0.1684, 0.0128], ["C", 0.8345, 0.5016, 0.0144], ["C", 0.9969, 0.8347, 0.0143], ["C", 0.0033, 0.3384, 0.0145], ["Si", 0.1673, 0.6675, 0.0563], ["Si", 0.3331, 0.0005, 0.0565], ["Si", 0.1663, 0.1662, 0.0561], ["Si", 0.3338, 0.5013, 0.0561], ["Si", 0.4995, 0.8336, 0.056], ["Si", 0.4991, 0.3343, 0.0566], ["Si", 0.6658, 0.6675, 0.0561], ["Si", 0.8336, 0.0011, 0.056], ["Si", 0.6672, 0.166, 0.0568], ["Si", 0.8342, 0.5007, 0.0575], ["Si", 0.9994, 0.834, 0.0566], ["Si", 0.0011, 0.334, 0.0566], ["C", 0.1667, 0.5, 0.0705], ["C", 0.3333, 0.8333, 0.0705], ["C", 0.1667, 1.0, 0.0705], ["C", 0.3333, 0.3333, 0.0705], ["C", 0.5, 0.6667, 0.0705], ["C", 0.5, 0.1667, 0.0705], ["C", 0.6667, 0.5, 0.0705], ["C", 0.8333, 0.8333, 0.0705], ["C", 0.6667, 1.0, 0.0705], ["C", 0.8333, 0.3333, 0.0705], ["C", 0.0, 0.6667, 0.0705], ["C", 0.0, 0.1667, 0.0705], ["Si", 0.1667, 0.5, 0.113], ["Si", 0.3333, 0.8333, 0.113], ["Si", 0.1667, 1.0, 0.113], ["Si", 0.3333, 0.3333, 0.113], ["Si", 0.5, 0.6667, 0.113], ["Si", 0.5, 0.1667, 0.113], ["Si", 0.6667, 0.5, 0.113], ["Si", 0.8333, 0.8333, 0.113], ["Si", 0.6667, 1.0, 0.113], ["Si", 0.8333, 0.3333, 0.113], ["Si", 0.0, 0.6667, 0.113], ["Si", 0.0, 0.1667, 0.113], ["C", 0.1667, 0.6667, 0.1272], ["C", 0.3333, 0.0, 0.1272], ["C", 0.1667, 0.1667, 0.1272], ["C", 0.3333, 0.5, 0.1272], ["C", 0.5, 0.8333, 0.1272], ["C", 0.5, 0.3333, 0.1272], ["C", 0.6667, 0.6667, 0.1272], ["C", 0.8333, 0.0, 0.1272], ["C", 0.6667, 0.1667, 0.1272], ["C", 0.8333, 0.5, 0.1272], ["C", 0.0, 0.8333, 0.1272], ["C", 0.0, 0.3333, 0.1272], ["Si", 0.1667, 0.6667, 0.1696], ["Si", 0.3333, 0.0, 0.1696], ["Si", 0.1667, 0.1667, 0.1696], ["Si", 0.3333, 0.5, 0.1696], ["Si", 0.5, 0.8333, 0.1696], ["Si", 0.5, 0.3333, 0.1696], ["Si", 0.6667, 0.6667, 0.1696], ["Si", 0.8333, 0.0, 0.1696], ["Si", 0.6667, 0.1667, 0.1696], ["Si", 0.8333, 0.5, 0.1696], ["Si", 0.0, 0.8333, 0.1696], ["Si", 0.0, 0.3333, 0.1696], ["C", 1.0, 0.5, 0.1836], ["C", 0.1667, 0.8333, 0.1836], ["C", 0.0, 0.0, 0.1836], ["C", 0.1667, 0.3333, 0.1836], ["C", 0.3333, 0.6667, 0.1836], ["C", 0.3333, 0.1667, 0.1836], ["C", 0.5, 0.5, 0.1836], ["C", 0.6667, 0.8333, 0.1836], ["C", 0.5, 1.0, 0.1836], ["C", 0.6667, 0.3333, 0.1836], ["C", 0.8333, 0.6667, 0.1836], ["C", 0.8333, 0.1667, 0.1836], ["Si", 1.0, 0.5, 0.2261], ["Si", 0.1667, 0.8333, 0.2261], ["Si", 0.0, 0.0, 0.2261], ["Si", 0.1667, 0.3333, 0.2261], ["Si", 0.3333, 0.6667, 0.2261], ["Si", 0.3333, 0.1667, 0.2261], ["Si", 0.5, 0.5, 0.2261], ["Si", 0.6667, 0.8333, 0.2261], ["Si", 0.5, 1.0, 0.2261], ["Si", 0.6667, 0.3333, 0.2261], ["Si", 0.8333, 0.6667, 0.2261], ["Si", 0.8333, 0.1667, 0.2261], ["C", 0.1667, 0.6667, 0.2403], ["C", 0.3333, 0.0, 0.2403], ["C", 0.1667, 0.1667, 0.2403], ["C", 0.3333, 0.5, 0.2403], ["C", 0.5, 0.8333, 0.2403], ["C", 0.5, 0.3333, 0.2403], ["C", 0.6667, 0.6667, 0.2403], ["C", 0.8333, 0.0, 0.2403], ["C", 0.6667, 0.1667, 0.2403], ["C", 0.8333, 0.5, 0.2403], ["C", 0.0, 0.8333, 0.2403], ["C", 0.0, 0.3333, 0.2403], ["H", 0.1667, 0.6667, 0.2643], ["H", 0.3333, 0.0, 0.2643], ["H", 0.1667, 0.1667, 0.2643], ["H", 0.3333, 0.5, 0.2643], ["H", 0.5, 0.8333, 0.2643], ["H", 0.5, 0.3333, 0.2643], ["H", 0.6667, 0.6667, 0.2643], ["H", 0.8333, 0.0, 0.2643], ["H", 0.6667, 0.1667, 0.2643], ["H", 0.8333, 0.5, 0.2643], ["H", 0.0, 0.8333, 0.2643], ["H", 0.0, 0.3333, 0.2643], ["O", 0.6089, 0.5826, 0.7077], ["O", 0.3305, 0.6725, 0.9625], ["O", 0.4501, 0.3182, 0.8303], ["Hf", 0.1083, 0.8166, 0.6954], ["O", 0.2751, 0.4148, 0.8475], ["O", 0.8326, 0.6758, 0.649], ["O", 0.831, 0.0103, 0.7065], ["O", 0.3323, 0.1753, 0.9619], ["O", 0.8071, 0.3891, 0.8182], ["O", 0.9868, 0.2077, 0.9056], ["O", 0.508, 0.0486, 0.8316], ["Hf", 0.8294, 0.3128, 0.7298], ["O", 0.3045, 0.2964, 0.7724], ["O", 0.5261, 0.5094, 0.6516], ["Hf", 0.8091, 0.3909, 0.8665], ["O", 0.6113, 0.2583, 0.8784], ["Dy", 0.6582, 0.4772, 0.8135], ["Hf", 0.534, 0.9337, 0.8685], ["O", 0.3443, 0.1728, 0.653], ["O", 0.4984, 0.8875, 0.7722], ["O", 0.9077, 0.646, 0.7013], ["O", 0.701, 0.3869, 0.7132], ["Dy", 0.1611, 0.7132, 0.8752], ["O", 0.103, 0.8149, 0.9089], ["Hf", 0.0115, 0.1537, 0.6835], ["Hf", 0.7217, 0.5211, 0.6787], ["O", 0.7875, 0.568, 0.8598], ["O", 0.7439, 0.7988, 0.7566], ["O", 0.3354, 0.183, 0.9002], ["Hf", 0.9732, 0.8129, 0.9402], ["O", 0.0047, 0.5019, 0.9637], ["O", 0.8405, 0.2198, 0.859], ["Hf", 0.0189, 0.5755, 0.801], ["O", 0.0619, 0.0536, 0.7824], ["O", 0.4918, 0.5127, 0.9606], ["Hf", 0.3589, 0.886, 0.8024], ["O", 0.9175, 0.4785, 0.7608], ["O", 0.4397, 0.6105, 0.7655], ["Hf", 0.7683, 0.7456, 0.87], ["O", 0.2123, 0.0812, 0.8367], ["Dy", 0.8121, 0.0196, 0.9286], ["O", 0.1601, 0.7904, 0.8287], ["Hf", 0.4403, 0.6105, 0.8558], ["O", 0.3756, 0.7238, 0.8835], ["Hf", 0.0418, 0.3806, 0.9345], ["O", 0.2671, 0.9878, 0.7817], ["Hf", 0.0645, 0.3388, 0.8667], ["O", 0.028, 0.8836, 0.7337], ["O", 0.162, 0.8354, 0.6526], ["Hf", 0.5987, 0.7791, 0.7906], ["O", 0.6649, 0.8545, 0.8625], ["O", 0.8355, 0.1449, 0.6537], ["Dy", 0.338, 0.3454, 0.9292], ["O", 0.8324, 0.6509, 0.9644], ["O", 0.9889, 0.3351, 0.7024], ["Hf", 0.0603, 0.9037, 0.8123], ["O", 0.0913, 0.149, 0.7238], ["O", 0.3297, 0.6425, 0.6524], ["O", 0.605, 0.6459, 0.8257], ["O", 0.6525, 0.1304, 0.7105], ["Hf", 0.6611, 0.994, 0.6823], ["Dy", 0.4888, 0.7128, 0.9293], ["Hf", 0.4495, 0.4483, 0.7427], ["O", 0.1691, 0.3354, 0.9632], ["O", 0.6644, 0.3411, 0.6525], ["O", 0.0116, 0.0131, 0.6539], ["O", 0.0065, 0.5066, 0.6512], ["O", 0.4397, 0.7689, 0.8271], ["O", 0.2087, 0.6856, 0.7801], ["Dy", 0.3459, 0.7186, 0.7395], ["O", 0.5968, 0.9525, 0.9113], ["Dy", 0.3357, 0.005, 0.9304], ["O", 0.6211, 0.4896, 0.7668], ["Dy", 0.832, 0.6518, 0.7461], ["O", 0.5143, 0.0111, 0.6537], ["O", 0.3905, 0.258, 0.7219], ["Hf", 0.1462, 0.5077, 0.6802], ["O", 0.975, 0.4587, 0.8976], ["O", 0.489, 0.0121, 0.963], ["O", 0.8622, 0.1965, 0.9618], ["O", 0.2215, 0.4511, 0.9073], ["Dy", 0.4799, 0.1707, 0.6888], ["Hf", 0.4967, 0.6461, 0.6801], ["O", 0.5428, 0.5923, 0.8916], ["O", 0.7764, 0.9689, 0.7974], ["Hf", 0.2368, 0.2556, 0.8144], ["Hf", 0.893, 0.0116, 0.7525], ["O", 0.9326, 0.8731, 0.8454], ["O", 0.1516, 0.3334, 0.6543], ["O", 0.9874, 0.9894, 0.9619], ["O", 0.3572, 0.9563, 0.881], ["O", 0.1621, 0.8561, 0.9646], ["O", 0.2919, 0.9809, 0.7141], ["O", 0.6467, 0.8216, 0.6523], ["O", 0.8548, 0.182, 0.7596], ["Hf", 0.4108, 0.156, 0.861], ["Hf", 0.2232, 0.0838, 0.745], ["O", 0.9196, 0.6925, 0.795], ["O", 0.6675, 0.8418, 0.9624], ["O", 0.324, 0.5221, 0.708], ["O", 0.0619, 0.512, 0.8437], ["O", 0.1723, 0.6738, 0.706], ["Dy", 0.8194, 0.1768, 0.8104], ["O", 0.8387, 0.8327, 0.9107], ["O", 0.0436, 0.2436, 0.8243], ["O", 0.519, 0.8147, 0.7044]]}, "structure_after_r2scan": {"lattice_angstrom": [[9.228, 5.328, 0.0], [-9.228, 5.328, 0.0], [0.0, 0.0, 44.544]], "sites_fractional": [["Si", 0.9984, 0.4989, 0.6147], ["Si", 0.1664, 0.8324, 0.6161], ["Si", 0.002, 0.9981, 0.6164], ["Si", 0.1645, 0.3295, 0.6162], ["Si", 0.3319, 0.6614, 0.6149], ["Si", 0.3344, 0.1655, 0.6169], ["Si", 0.5042, 0.4968, 0.6143], ["Si", 0.6641, 0.828, 0.615], ["Si", 0.4994, 0.9991, 0.6165], ["Si", 0.666, 0.3316, 0.6153], ["Si", 0.8346, 0.6681, 0.6133], ["Si", 0.8331, 0.1611, 0.6164], ["C", 0.1672, 0.6654, 0.6015], ["C", 0.3337, 0.9985, 0.602], ["C", 0.167, 0.1656, 0.6021], ["C", 0.3335, 0.4954, 0.6019], ["C", 0.498, 0.8311, 0.6019], ["C", 0.5002, 0.3303, 0.6008], ["C", 0.6661, 0.6655, 0.6], ["C", 0.8329, 0.9956, 0.602], ["C", 0.6679, 0.1647, 0.6023], ["C", 0.8326, 0.4983, 0.6008], ["C", 0.0024, 0.8342, 0.601], ["C", 0.9984, 0.3301, 0.6019], ["Si", 0.167, 0.6669, 0.5589], ["Si", 0.3334, 0.9997, 0.5594], ["Si", 0.1668, 0.1665, 0.5594], ["Si", 0.333, 0.4985, 0.559], ["Si", 0.4992, 0.833, 0.5591], ["Si", 0.4998, 0.3325, 0.5588], ["Si", 0.6664, 0.6667, 0.5583], ["Si", 0.8333, 0.999, 0.5592], ["Si", 0.667, 0.1664, 0.5593], ["Si", 0.833, 0.4993, 0.5586], ["Si", 0.0008, 0.8342, 0.5588], ["Si", 0.9993, 0.3322, 0.5591], ["C", 0.1667, 0.5, 0.5447], ["C", 0.3333, 0.8333, 0.5447], ["C", 0.1667, 1.0, 0.5447], ["C", 0.3333, 0.3333, 0.5447], ["C", 0.5, 0.6667, 0.5447], ["C", 0.5, 0.1667, 0.5447], ["C", 0.6667, 0.5, 0.5447], ["C", 0.8333, 0.8333, 0.5447], ["C", 0.6667, 1.0, 0.5447], ["C", 0.8333, 0.3333, 0.5447], ["C", 0.0, 0.6667, 0.5447], ["C", 0.0, 0.1667, 0.5447], ["Si", 0.1667, 0.5, 0.5022], ["Si", 0.3333, 0.8333, 0.5022], ["Si", 0.1667, 1.0, 0.5022], ["Si", 0.3333, 0.3333, 0.5022], ["Si", 0.5, 0.6667, 0.5022], ["Si", 0.5, 0.1667, 0.5022], ["Si", 0.6667, 0.5, 0.5022], ["Si", 0.8333, 0.8333, 0.5022], ["Si", 0.6667, 1.0, 0.5022], ["Si", 0.8333, 0.3333, 0.5022], ["Si", 0.0, 0.6667, 0.5022], ["Si", 0.0, 0.1667, 0.5022], ["C", 0.1667, 0.6667, 0.488], ["C", 0.3333, 0.0, 0.488], ["C", 0.1667, 0.1667, 0.488], ["C", 0.3333, 0.5, 0.488], ["C", 0.5, 0.8333, 0.488], ["C", 0.5, 0.3333, 0.488], ["C", 0.6667, 0.6667, 0.488], ["C", 0.8333, 0.0, 0.488], ["C", 0.6667, 0.1667, 0.488], ["C", 0.8333, 0.5, 0.488], ["C", 0.0, 0.8333, 0.488], ["C", 0.0, 0.3333, 0.488], ["Si", 0.1667, 0.6667, 0.4456], ["Si", 0.3333, 0.0, 0.4456], ["Si", 0.1667, 0.1667, 0.4456], ["Si", 0.3333, 0.5, 0.4456], ["Si", 0.5, 0.8333, 0.4456], ["Si", 0.5, 0.3333, 0.4456], ["Si", 0.6667, 0.6667, 0.4456], ["Si", 0.8333, 0.0, 0.4456], ["Si", 0.6667, 0.1667, 0.4456], ["Si", 0.8333, 0.5, 0.4456], ["Si", 0.0, 0.8333, 0.4456], ["Si", 0.0, 0.3333, 0.4456], ["C", 1.0, 0.5, 0.4316], ["C", 0.1667, 0.8333, 0.4316], ["C", 0.0, 0.0, 0.4316], ["C", 0.1667, 0.3333, 0.4316], ["C", 0.3333, 0.6667, 0.4316], ["C", 0.3333, 0.1667, 0.4316], ["C", 0.5, 0.5, 0.4316], ["C", 0.6667, 0.8333, 0.4316], ["C", 0.5, 1.0, 0.4316], ["C", 0.6667, 0.3333, 0.4316], ["C", 0.8333, 0.6667, 0.4316], ["C", 0.8333, 0.1667, 0.4316], ["Si", 1.0, 0.5, 0.3891], ["Si", 0.1667, 0.8333, 0.3891], ["Si", 0.0, 0.0, 0.3891], ["Si", 0.1667, 0.3333, 0.3891], ["Si", 0.3333, 0.6667, 0.3891], ["Si", 0.3333, 0.1667, 0.3891], ["Si", 0.5, 0.5, 0.3891], ["Si", 0.6667, 0.8333, 0.3891], ["Si", 0.5, 1.0, 0.3891], ["Si", 0.6667, 0.3333, 0.3891], ["Si", 0.8333, 0.6667, 0.3891], ["Si", 0.8333, 0.1667, 0.3891], ["C", 0.1667, 0.6667, 0.375], ["C", 0.3333, 0.0, 0.375], ["C", 0.1667, 0.1667, 0.375], ["C", 0.3333, 0.5, 0.375], ["C", 0.5, 0.8333, 0.375], ["C", 0.5, 0.3333, 0.375], ["C", 0.6667, 0.6667, 0.375], ["C", 0.8333, 0.0, 0.375], ["C", 0.6667, 0.1667, 0.375], ["C", 0.8333, 0.5, 0.375], ["C", 0.0, 0.8333, 0.375], ["C", 0.0, 0.3333, 0.375], ["H", 0.1667, 0.6667, 0.3509], ["H", 0.3333, 0.0, 0.3509], ["H", 0.1667, 0.1667, 0.3509], ["H", 0.3333, 0.5, 0.3509], ["H", 0.5, 0.8333, 0.3509], ["H", 0.5, 0.3333, 0.3509], ["H", 0.6667, 0.6667, 0.3509], ["H", 0.8333, 0.0, 0.3509], ["H", 0.6667, 0.1667, 0.3509], ["H", 0.8333, 0.5, 0.3509], ["H", 0.0, 0.8333, 0.3509], ["H", 0.0, 0.3333, 0.3509], ["Si", 0.0028, 0.502, 0.9996], ["Si", 0.166, 0.8378, 0.0009], ["Si", 0.9969, 0.9993, 0.9992], ["Si", 0.1687, 0.335, 0.9999], ["Si", 0.3313, 0.6692, 0.9984], ["Si", 0.3316, 0.1661, 0.9984], ["Si", 0.4989, 0.5066, 0.9975], ["Si", 0.6651, 0.836, 0.9992], ["Si", 0.496, 0.0001, 0.9986], ["Si", 0.6662, 0.3341, 0.0072], ["Si", 0.8293, 0.6637, 0.0008], ["Si", 0.8401, 0.1737, 0.9986], ["C", 0.166, 0.6699, 0.0137], ["C", 0.3334, 0.0034, 0.0144], ["C", 0.1657, 0.1661, 0.0131], ["C", 0.3334, 0.5024, 0.0135], ["C", 0.4988, 0.8352, 0.0135], ["C", 0.4989, 0.3366, 0.0124], ["C", 0.6651, 0.6681, 0.0135], ["C", 0.8329, 0.0035, 0.0131], ["C", 0.6681, 0.1672, 0.0129], ["C", 0.8341, 0.4998, 0.0146], ["C", 0.9964, 0.833, 0.0143], ["C", 0.0028, 0.3362, 0.0143], ["Si", 0.1671, 0.6671, 0.0561], ["Si", 0.3329, 0.0001, 0.0563], ["Si", 0.166, 0.1657, 0.0559], ["Si", 0.3336, 0.501, 0.0559], ["Si", 0.4991, 0.8332, 0.0558], ["Si", 0.499, 0.334, 0.0566], ["Si", 0.6657, 0.6672, 0.056], ["Si", 0.8336, 0.0008, 0.0559], ["Si", 0.6671, 0.1659, 0.0567], ["Si", 0.8341, 0.5002, 0.0574], ["Si", 0.9992, 0.8337, 0.0565], ["Si", 0.001, 0.3337, 0.0564], ["C", 0.1667, 0.5, 0.0705], ["C", 0.3333, 0.8333, 0.0705], ["C", 0.1667, 1.0, 0.0705], ["C", 0.3333, 0.3333, 0.0705], ["C", 0.5, 0.6667, 0.0705], ["C", 0.5, 0.1667, 0.0705], ["C", 0.6667, 0.5, 0.0705], ["C", 0.8333, 0.8333, 0.0705], ["C", 0.6667, 1.0, 0.0705], ["C", 0.8333, 0.3333, 0.0705], ["C", 0.0, 0.6667, 0.0705], ["C", 0.0, 0.1667, 0.0705], ["Si", 0.1667, 0.5, 0.113], ["Si", 0.3333, 0.8333, 0.113], ["Si", 0.1667, 1.0, 0.113], ["Si", 0.3333, 0.3333, 0.113], ["Si", 0.5, 0.6667, 0.113], ["Si", 0.5, 0.1667, 0.113], ["Si", 0.6667, 0.5, 0.113], ["Si", 0.8333, 0.8333, 0.113], ["Si", 0.6667, 1.0, 0.113], ["Si", 0.8333, 0.3333, 0.113], ["Si", 0.0, 0.6667, 0.113], ["Si", 0.0, 0.1667, 0.113], ["C", 0.1667, 0.6667, 0.1272], ["C", 0.3333, 0.0, 0.1272], ["C", 0.1667, 0.1667, 0.1272], ["C", 0.3333, 0.5, 0.1272], ["C", 0.5, 0.8333, 0.1272], ["C", 0.5, 0.3333, 0.1272], ["C", 0.6667, 0.6667, 0.1272], ["C", 0.8333, 0.0, 0.1272], ["C", 0.6667, 0.1667, 0.1272], ["C", 0.8333, 0.5, 0.1272], ["C", 0.0, 0.8333, 0.1272], ["C", 0.0, 0.3333, 0.1272], ["Si", 0.1667, 0.6667, 0.1696], ["Si", 0.3333, 0.0, 0.1696], ["Si", 0.1667, 0.1667, 0.1696], ["Si", 0.3333, 0.5, 0.1696], ["Si", 0.5, 0.8333, 0.1696], ["Si", 0.5, 0.3333, 0.1696], ["Si", 0.6667, 0.6667, 0.1696], ["Si", 0.8333, 0.0, 0.1696], ["Si", 0.6667, 0.1667, 0.1696], ["Si", 0.8333, 0.5, 0.1696], ["Si", 0.0, 0.8333, 0.1696], ["Si", 0.0, 0.3333, 0.1696], ["C", 1.0, 0.5, 0.1836], ["C", 0.1667, 0.8333, 0.1836], ["C", 0.0, 0.0, 0.1836], ["C", 0.1667, 0.3333, 0.1836], ["C", 0.3333, 0.6667, 0.1836], ["C", 0.3333, 0.1667, 0.1836], ["C", 0.5, 0.5, 0.1836], ["C", 0.6667, 0.8333, 0.1836], ["C", 0.5, 1.0, 0.1836], ["C", 0.6667, 0.3333, 0.1836], ["C", 0.8333, 0.6667, 0.1836], ["C", 0.8333, 0.1667, 0.1836], ["Si", 1.0, 0.5, 0.2261], ["Si", 0.1667, 0.8333, 0.2261], ["Si", 0.0, 0.0, 0.2261], ["Si", 0.1667, 0.3333, 0.2261], ["Si", 0.3333, 0.6667, 0.2261], ["Si", 0.3333, 0.1667, 0.2261], ["Si", 0.5, 0.5, 0.2261], ["Si", 0.6667, 0.8333, 0.2261], ["Si", 0.5, 1.0, 0.2261], ["Si", 0.6667, 0.3333, 0.2261], ["Si", 0.8333, 0.6667, 0.2261], ["Si", 0.8333, 0.1667, 0.2261], ["C", 0.1667, 0.6667, 0.2403], ["C", 0.3333, 0.0, 0.2403], ["C", 0.1667, 0.1667, 0.2403], ["C", 0.3333, 0.5, 0.2403], ["C", 0.5, 0.8333, 0.2403], ["C", 0.5, 0.3333, 0.2403], ["C", 0.6667, 0.6667, 0.2403], ["C", 0.8333, 0.0, 0.2403], ["C", 0.6667, 0.1667, 0.2403], ["C", 0.8333, 0.5, 0.2403], ["C", 0.0, 0.8333, 0.2403], ["C", 0.0, 0.3333, 0.2403], ["H", 0.1667, 0.6667, 0.2643], ["H", 0.3333, 0.0, 0.2643], ["H", 0.1667, 0.1667, 0.2643], ["H", 0.3333, 0.5, 0.2643], ["H", 0.5, 0.8333, 0.2643], ["H", 0.5, 0.3333, 0.2643], ["H", 0.6667, 0.6667, 0.2643], ["H", 0.8333, 0.0, 0.2643], ["H", 0.6667, 0.1667, 0.2643], ["H", 0.8333, 0.5, 0.2643], ["H", 0.0, 0.8333, 0.2643], ["H", 0.0, 0.3333, 0.2643], ["O", 0.6056, 0.574, 0.7078], ["O", 0.3288, 0.6691, 0.9622], ["O", 0.4453, 0.3033, 0.8299], ["Hf", 0.106, 0.8098, 0.6952], ["O", 0.2726, 0.4032, 0.8471], ["O", 0.8313, 0.6715, 0.6493], ["O", 0.8286, 0.0021, 0.7061], ["O", 0.3351, 0.1738, 0.9617], ["O", 0.803, 0.3766, 0.8184], ["O", 0.9836, 0.1984, 0.906], ["O", 0.4974, 0.0346, 0.8319], ["Hf", 0.8273, 0.3025, 0.7298], ["O", 0.301, 0.2853, 0.7722], ["O", 0.5251, 0.5063, 0.6514], ["Hf", 0.806, 0.3782, 0.8664], ["O", 0.6072, 0.2436, 0.8779], ["Dy", 0.6533, 0.464, 0.8135], ["Hf", 0.5289, 0.9231, 0.8686], ["O", 0.3424, 0.1693, 0.6528], ["O", 0.4933, 0.8752, 0.7724], ["O", 0.9059, 0.6412, 0.7011], ["O", 0.7039, 0.383, 0.7132], ["Dy", 0.1581, 0.7023, 0.8757], ["O", 0.0965, 0.8032, 0.9091], ["Hf", 0.0097, 0.1479, 0.6832], ["Hf", 0.7204, 0.5156, 0.6785], ["O", 0.7819, 0.5546, 0.8603], ["O", 0.7398, 0.7862, 0.7569], ["O", 0.3353, 0.1754, 0.9003], ["Hf", 0.9702, 0.8071, 0.9402], ["O", 0.0012, 0.4951, 0.9634], ["O", 0.8371, 0.2069, 0.8591], ["Hf", 0.0141, 0.5641, 0.8012], ["O", 0.0568, 0.0414, 0.7826], ["O", 0.4919, 0.5104, 0.9608], ["Hf", 0.3521, 0.8716, 0.8023], ["O", 0.9136, 0.467, 0.7612], ["O", 0.4359, 0.5994, 0.7654], ["Hf", 0.7632, 0.7317, 0.8703], ["O", 0.2062, 0.0684, 0.8369], ["Dy", 0.809, 0.0121, 0.9288], ["O", 0.1534, 0.7768, 0.829], ["Hf", 0.4362, 0.5993, 0.8565], ["O", 0.3717, 0.7135, 0.8841], ["Hf", 0.0387, 0.3723, 0.9345], ["O", 0.2624, 0.9758, 0.7818], ["Hf", 0.0627, 0.3275, 0.8666], ["O", 0.024, 0.8749, 0.7341], ["O", 0.1613, 0.8312, 0.6526], ["Hf", 0.593, 0.7667, 0.791], ["O", 0.6522, 0.8335, 0.8636], ["O", 0.8331, 0.1403, 0.6538], ["Dy", 0.3415, 0.3434, 0.9288], ["O", 0.8306, 0.6462, 0.9645], ["O", 0.988, 0.3291, 0.7026], ["Hf", 0.0549, 0.8917, 0.8125], ["O", 0.0887, 0.1385, 0.7235], ["O", 0.328, 0.6381, 0.6525], ["O", 0.5993, 0.6316, 0.8262], ["O", 0.6497, 0.1234, 0.7105], ["Hf", 0.6584, 0.9875, 0.682], ["Dy", 0.4892, 0.7073, 0.9295], ["Hf", 0.4465, 0.4386, 0.7424], ["O", 0.1708, 0.3334, 0.9629], ["O", 0.6626, 0.3364, 0.6524], ["O", 0.0093, 0.0091, 0.6535], ["O", 0.0048, 0.5031, 0.6513], ["O", 0.4339, 0.7561, 0.8273], ["O", 0.2034, 0.6726, 0.7801], ["Dy", 0.3431, 0.7084, 0.7393], ["O", 0.5945, 0.9453, 0.9112], ["Dy", 0.3343, 0.9988, 0.9307], ["O", 0.616, 0.4754, 0.7668], ["Dy", 0.8266, 0.6375, 0.746], ["O", 0.5128, 0.0068, 0.6537], ["O", 0.3876, 0.2492, 0.7217], ["Hf", 0.144, 0.502, 0.6799], ["O", 0.9703, 0.4475, 0.8978], ["O", 0.4904, 0.0096, 0.9628], ["O", 0.8598, 0.1899, 0.9617], ["O", 0.2175, 0.4402, 0.9065], ["Dy", 0.4765, 0.1638, 0.6883], ["Hf", 0.4945, 0.6401, 0.68], ["O", 0.5335, 0.575, 0.8928], ["O", 0.7694, 0.9556, 0.7978], ["Hf", 0.233, 0.2427, 0.8142], ["Hf", 0.8894, 0.9981, 0.7517], ["O", 0.924, 0.8589, 0.8453], ["O", 0.1492, 0.3286, 0.6541], ["O", 0.9839, 0.984, 0.9619], ["O", 0.3514, 0.9437, 0.8816], ["O", 0.1607, 0.8551, 0.9645], ["O", 0.2894, 0.9743, 0.7139], ["O", 0.6444, 0.8166, 0.6523], ["O", 0.8532, 0.1702, 0.7593], ["Hf", 0.4057, 0.1433, 0.8609], ["Hf", 0.2203, 0.0745, 0.745], ["O", 0.9148, 0.6807, 0.7951], ["O", 0.665, 0.8378, 0.9626], ["O", 0.3219, 0.5161, 0.7078], ["O", 0.057, 0.4985, 0.8441], ["O", 0.1696, 0.6672, 0.7061], ["Dy", 0.8204, 0.1666, 0.81], ["O", 0.8333, 0.8231, 0.911], ["O", 0.0406, 0.2318, 0.8241], ["O", 0.517, 0.8085, 0.7045]]}, "definitions": "The barrier for holes is the channel's valence edge less the insulator's, and that for electrons is the insulator's conduction edge less the channel's. By our own rule, the glass's valence edge passes over one filled level for every 20 anions, which in oxides usually puts it 0.2 to 0.7 eV under the highest, and with nitrogen can put it further. Its conduction edge passes over up to as many empty levels that are spread over fewer than ten atoms.", "run_times": ["r²SCAN and HSE06 on the channel's crystal in our DFT code (8 atoms): 8 s on 16 vCPUs (Intel Xeon).", "melt, quench and vibrations of the glass with PET-MAD, 6 runs (97 atoms): 1,526 to 1,654 s each on 4 vCPUs (AMD EPYC).", "r²SCAN relaxation of the glass in our DFT code, 6 runs (97 atoms): 229 to 455 s each on 16 vCPUs (Intel Xeon).", "levels of the glass in our DFT code, once with HSE06 and twice with dielectric-dependent PBE0, 6 runs (97 atoms): 571 to 974 s each on 16 vCPUs (Intel Xeon).", "melt and quench of the insulator on the channel with PET-MAD, 10 runs (274 atoms): 1,124 to 3,062 s each on 16 vCPUs (AMD EPYC).", "r²SCAN relaxation of the stack in our DFT code, 10 runs (370 atoms): 253 to 727 s each on 16 vCPUs (Intel Xeon)."]}